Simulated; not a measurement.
{"formula": "Mn(BH4)2", "space_group": "P-4n2", "property": "magnetic ordering temperature, exchange couplings and magnons", "method": {"name": "r²SCAN linear response, with a classical Monte Carlo", "program": "The DFT code and UppASD 6.0.2", "known_error": "On insulators it came within a fifth of the measured ordering temperature for 10 of 16 in our first test, but within a quarter for only 3 of 11 in a second, where it gave 0.5 to 5 times the measured one."}, "notes": ["The spins are turned slightly, with all the electrons free to relax, and the energy is mapped on E = −Σ J e·e over pairs of unit vectors, so a positive J favours parallel spins.", "The magnons are from linear spin-wave theory without anisotropy.", "The response is on a k-mesh of 108 points, with 232 empty bands and a smearing of 0.05 eV.", "The Curie–Weiss temperature is much rougher than an ordering temperature, and can have the wrong sign where couplings compete.", "A coupling's neighbours are the number of such pairs that an atom of its first site has, on average.", "With the same couplings, quantum spins S would have mean-field and Curie–Weiss temperatures (S + 1)/S times as large as these classical ones.", "For Cr, Mn, Fe and Ni, r²SCAN's couplings are about 1.1 to 1.7 times too strong (judging by Alaei et al., arXiv:2504.15764). Classical spins order too low, which partly hides that in the temperature.", "The remaining notes are on the crystal's structure and ground state.", "The measured crystal that matches it was made under high pressure, and may be only metastable at normal pressure.", "A real form can lie above another if it is made at high pressure or temperature. DFT can also misrank two forms, as r²SCAN puts rutile above anatase, and hcp Co above bcc.", "r²SCAN can choose the wrong magnetic order, or give one to a crystal that really has none."], "caution": "The crystal's structure or ground state is in some doubt; see the notes after the results.", "values": {"neel_temperature_K": 102, "mean_field_temperature_K": 153, "curie_weiss_temperature_K": -159, "model_keeps_the_order": true, "magnon_bandwidth_meV": 16, "fastest_magnon_speed_km_per_s": 7.2, "mean_spins_with_what_they_induce_μB": {"Mn": 4.95}, "chief_couplings": [{"pair": "Mn–Mn", "distance_Å": 4.91, "neighbours": 4, "spins": "opposed", "J_meV": -9.7}, {"pair": "Mn–Mn", "distance_Å": 4.91, "neighbours": 4, "spins": "opposed", "J_meV": -0.4}, {"pair": "Mn–Mn", "distance_Å": 5.55, "neighbours": 4, "spins": "parallel", "J_meV": -0.09}, {"pair": "Mn–Mn", "distance_Å": 8.11, "neighbours": 8, "spins": "parallel", "J_meV": -0.04}]}, "structure": {"cell": {"a": 5.552, "c": 5.908}, "sites": [["Mn", "2a", 0, 0, 0], ["B", "4f", 0.2503, 0.2497, 0.25], ["H", "8i", 0.0356, 0.2188, 0.2848], ["H", "8i", 0.1411, 0.6714, 0.9149]], "relaxed_in": "r²SCAN", "starting_structure": "a measured one from the Crystallography Open Database"}, "ground_state": {"method": "r²SCAN", "program": "dft", "energy_above_hull_meV_per_atom": 6, "magnetic_order": "antiferromagnetic"}, "notes_on_the_results": {"notes": ["In this calculation it is an insulator.", "All of one atom's couplings add up to: Mn +39.5 meV. In such a sum each counts as positive where it favours this order. The model fades them out between 7 and 14 Å, and each sum is of the faded ones, though the chief couplings are given whole. In the model, parallel spins lie 40 meV per spin above this order, with the structure held.", "In the model this order is stable against every small turn, so no spiral, canting or other order lies lower.", "The remaining notes are on the crystal's structure and ground state.", "The crystal lies 6 meV per atom above another structure of this formula, one from the Materials Project in space group I4_1/acd.", "Without a U, the gap in r²SCAN of a compound with moments on an open d shell can be several times too narrow."]}, "run_times": {"this_property": ["r²SCAN single point (22 atoms, 5×5×5 k-mesh, spin-polarised, light settings): 8 s on 16 vCPUs (AMD EPYC).", "r²SCAN single point with exchange couplings (22 atoms, 108 k-points, spin-polarised): 2.9 min on 16 vCPUs (Intel Xeon).", "UppASD, classical Heisenberg Monte Carlo temperature scan with the model's ground state and spin waves (2 spins and 128 couplings per cell, supercells of some thousands of spins): 16 s on 16 vCPUs (Intel Xeon).", "Together these used 53 vCPU-minutes."]}}